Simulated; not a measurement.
{"formula": "Na3PuBr7", "space_group": "Cm", "property": "band gap", "method": {"name": "HSE06, without phonons or spin–orbit coupling", "program": "dft", "known_error": "We have no test on such magnets, and in our tests on four magnetic dioxides of actinides HSE06 missed the measured gap by 0.3 eV on average."}, "notes": ["The least direct gap is taken within one spin.", "HSE06's band edges were sought on its k-mesh, at points where the ground state's bands lie at or near their edges, and where its own levels pointed to a narrower gap. So a place that symmetry doesn't fix is usually taken from those bands, and is only rough.", "Spin–orbit coupling, which is left out, splits a partly filled f shell, and may change this gap markedly.", "Coordinates of k are in the reciprocal axes of the conventional cell.", "The remaining notes are on the crystal's structure and ground state.", "A partly filled 5f shell has several states in r²SCAN, and a calculation can end in one that is up to 0.1 eV per atom above the lowest, with another gap and another ranking of the magnetic orders.", "r²SCAN puts the filled 5f levels of plutonium too high and the empty ones too low, so the real gap may be much wider than r²SCAN's, as it was by 1.5 to 2 eV in our tests of three dioxides.", "r²SCAN+rVV10 can choose the wrong magnetic order, or give one to a crystal that really has none."], "caution": "The crystal's structure or ground state is in some doubt; see the notes after the results.", "structure": {"cell": {"a": 10.082, "b": 10.232, "c": 7.052, "beta": 105.86}, "sites": [["Na", "2a", 0, 0, 0], ["Na", "4b", 0.0353, 0.2696, 0.5899], ["Pu", "2a", 0.5484, 0, 0.1081], ["Br", "2a", 0.056, 0, 0.6323], ["Br", "2a", 0.3871, 0, 0.3674], ["Br", "2a", 0.6944, 0, 0.8251], ["Br", "4b", 0.2141, 0.3121, 0.3309], ["Br", "4b", 0.3907, 0.1989, 0.894]], "relaxed_in": "r²SCAN+rVV10", "starting_structure": "a calculated one from the Alexandria database"}, "values": {"band_gap_eV": 1.49, "gap_type": "indirect", "valence_top_at": "Γ", "conduction_bottom_at": "zone-boundary point k = (0, 0, 0.5)", "least_direct_gap_eV": 1.61, "least_direct_gap_at": "near k = (0.43, 0.21, −0.49)", "band_gap_with_spin_orbit_eV": null}, "ground_state": {"method": "r²SCAN+rVV10", "program": "dft", "energy_above_hull_meV_per_atom": 71, "band_gap_eV": 0.59, "band_gap_with_spin_orbit_eV": 0.74, "magnetic_order": "ferromagnetic", "kind_of_order_is_decided_in_this_method": false}, "notes_on_the_results": {"notes": ["Both edges belong to the majority spin.", "HSE06 with spin–orbit coupling isn't set up here for magnets. The change that the coupling makes in r²SCAN+rVV10 would leave a gap of 1.64 eV, but what it does to this partly filled shell there needn't hold in HSE06.", "The remaining notes are on the crystal's structure and ground state.", "The crystal's relaxation moved far from the starting structure.", "The ground state's moments on plutonium are the spins alone, without the orbital moments that spin–orbit coupling brings. The real moments on plutonium, and their order, may be quite different, or they may vanish.", "The magnetic order is undecided, since the lowest states are too close to rank with confidence. The spins lie 7.1 Å or more apart and hardly couple, so they would be paramagnetic at all but the lowest temperatures.", "The gap depends on the order: in r²SCAN+rVV10 and on the same k-points, another state, with opposed spins and no net moment, has a gap that is 0.06 eV wider."]}, "run_times": {"this_property": ["HSE06 single point with band energies, 2 runs (11 atoms, 3×3×3 k-mesh, bands at 6 k-points, spin-polarised): 12 to 13 min each on 16 vCPUs (Intel Xeon).", "PBEsol+U single point, 3 runs (11 atoms, 8 k-points, spin-polarised): 17 to 43 s each on 4 vCPUs (Intel Xeon), summing to 82 s.", "PBEsol+U search for the lowest filling of the orbitals (11 atoms, 8 k-points, spin-polarised, light settings): 2.2 min on 4 vCPUs (Intel Xeon).", "Together these used 6.8 vCPU-hours."]}}